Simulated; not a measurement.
{"formula": "HfWCr", "space_group": "Imma", "property": "magnetic ground state among collinear orders", "method": {"name": "r²SCAN", "program": "dft", "known_error": "On metals of V to Ni other than oxides and halides in our tests, it told rightly whether a magnet has a net moment or is an antiferromagnet in 82 of 96, made strong magnets' net moments 14% too large on average, and gave moments to 13 of 22 that have no magnetic order. Its competing phases and elements may have used any of our builds. Put on one zero, their energies agreed within 0.13 meV per atom in nine of ten, but about one magnetic run in fifty ended in another state."}, "notes": ["The moments are spins alone, and a site's is that within a sphere whose radius is about 0.4 of its atom's shortest bond.", "The values with spin–orbit coupling rest on a further run, with no atom moved and the spins started along c. All the others leave it out.", "r²SCAN puts the magnetic metals Cr, Fe and Co too low in energy beside many of their compounds, so one that has been made can seem unstable, most of all where that element is among its competing phases.", "Plain r²SCAN's moments in the antiferromagnetic metals that we tested were about right where the measured ones are large, but 1 to 2 μB too high where those are about 2 μB or less. Plain r²SCAN also gives moments, small or large, to many metals that have no magnetic order."], "caution": "Some of these results are doubtful; see the notes after them.", "structure": {"cell": {"a": 5.148, "b": 5.28, "c": 7.318}, "sites": [["Hf", "4e", 0, 0.25, 0.6237], ["W", "4a", 0, 0, 0], ["Cr", "4c", 0.25, 0.25, 0.25]], "relaxed_in": "r²SCAN", "starting_structure": "a calculated one from the Alexandria database"}, "values": {"magnetic_order": "antiferromagnetic", "kind_of_order_is_decided_in_this_method": true, "net_moment_μB_per_formula_unit": 0.0, "site_moments_μB": {"Cr": [1.1, -1.1]}, "with_spin_orbit": {"sizes_of_spin_moments_μB": {"Cr": 1.14}}, "without_it_on_the_same_k_points": {"sizes_of_spin_moments_μB": {"Cr": 1.14}}, "list_of_orders": [{"order": "the ground state's order (spins opposed in all of the Cr–Cr pairs at 2.56 Å, all at 4.50 Å and none at 5.29 Å)", "energy_meV_per_magnetic_atom": -9.0}, {"order": "spins opposed in all of the Cr–Cr pairs at 2.56 Å, half at 4.50 Å and none at 5.29 Å", "energy_meV_per_magnetic_atom": -7.3}, {"order": "spins opposed in all of the Cr–Cr pairs at 2.56 Å, none at 4.50 Å and none at 5.29 Å", "energy_meV_per_magnetic_atom": -7.1}, {"order": "spins opposed in all of the Cr–Cr pairs at 2.56 Å, half at 4.50 Å and all at 5.29 Å (0.4 μB on Cr)", "energy_meV_per_magnetic_atom": -0.1}, {"order": "no moments", "energy_meV_per_magnetic_atom": 0}]}, "ground_state": {"method": "r²SCAN", "program": "dft", "energy_above_hull_meV_per_atom": 63}, "notes_on_the_results": {"notes": ["By their coarse meshes of k-points, the list's energies can be several meV off.", "Spins are opposed in all of the Cr–Cr pairs at 2.57 Å. The spins form alternating (101) layers, 2.1 Å apart.", "This is the lowest state found from 17 collinear starts. The list's distances and energies, per Cr, are from rougher runs with fewer k-points, on the structure relaxed from parallel spins. With the two compared states relaxed and with the full k-points, this state lies 11.1 meV per Cr below the state without moments."]}}